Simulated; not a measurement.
{"formula": "Mn2ScO5", "space_group": "Pbam", "property": "magnetic ground state among collinear orders", "method": {"name": "r²SCAN+U (U = 1.7 eV on Mn)", "program": "dft", "known_error": "On oxides and halides with a U in our tests, it told rightly whether a magnet has a net moment or is an antiferromagnet in 158 of 184, missed measured ordered moments by 0.3 μB on average, and gave an order to 10 of 11 that really have none. Its competing phases and elements may have used any of our builds. Put on one zero, their energies agreed within 0.13 meV per atom in nine of ten, but about one magnetic run in fifty ended in another state."}, "notes": ["The moments are spins alone, and a site's is that within a sphere whose radius is about 0.4 of its atom's shortest bond.", "A label such as Mn1 counts that element's sites, in the structure's order.", "In our tests on oxides, the gap in r²SCAN with a U missed measured ones by 0.5 eV on average, and was about as often too wide as too narrow."], "caution": "Some of these results are doubtful; see the notes after them.", "values": {"magnetic_order": "antiferromagnetic", "kind_of_order_is_decided_in_this_method": true, "net_moment_μB_per_formula_unit": 0.0, "site_moments_μB": {"Mn1": [2.53, -2.53], "Mn2": [3.28, -3.28]}, "list_of_orders": [{"order": "the ground state's order (spins opposed in none of the Mn1–Mn1 pairs at 2.79 Å, none at 2.83 Å, none of the Mn2–Mn2 pairs at 2.85 Å and all of the Mn1–Mn2 pairs at 3.48 Å)", "energy_meV_per_magnetic_atom": -14.0}, {"order": "spins opposed in none of the Mn1–Mn1 pairs at 2.79 Å, all at 2.83 Å, none of the Mn2–Mn2 pairs at 2.85 Å and all of the Mn1–Mn2 pairs at 3.48 Å", "energy_meV_per_magnetic_atom": -12.7}, {"order": "spins opposed in none of the Mn1–Mn1 pairs at 2.79 Å, none at 2.83 Å, half of the Mn2–Mn2 pairs at 2.85 Å and 3/4 of the Mn1–Mn2 pairs at 3.48 Å", "energy_meV_per_magnetic_atom": -7.2}, {"order": "spins opposed in all of the Mn1–Mn1 pairs at 2.79 Å, none at 2.83 Å, all of the Mn2–Mn2 pairs at 2.85 Å and half of the Mn1–Mn2 pairs at 3.48 Å", "energy_meV_per_magnetic_atom": -2.7}, {"order": "parallel spins", "energy_meV_per_magnetic_atom": 0}]}, "structure": {"cell": {"a": 7.17, "b": 8.123, "c": 5.606}, "sites": [["Mn", "4e", 0, 0, 0.2471], ["Mn", "4g", 0.0916, 0.3443, 0], ["Sc", "4h", 0.1459, 0.6604, 0.5], ["O", "4f", 0, 0.5, 0.2385], ["O", "4g", 0.1381, 0.9094, 0], ["O", "4h", 0.1585, 0.9273, 0.5], ["O", "8i", 0.1332, 0.1987, 0.2601]], "relaxed_in": "r²SCAN+U (U = 1.7 eV on Mn)", "starting_structure": "a calculated one from the Materials Project"}, "ground_state": {"method": "r²SCAN+U", "program": "dft", "energy_above_hull_meV_per_atom": 8}, "notes_on_the_results": {"notes": ["By their coarse meshes of k-points, the list's energies can be several meV off.", "Learned potentials relaxed some other structures of this formula and put them higher, and DFT didn't calculate them, so one may still be lower.", "Spins are parallel out to 3.19 Å, and opposed in all of the Mn1–Mn2 pairs at 3.48 Å and in all of the Mn2–Mn2 pairs at 3.90 Å. The spins form alternating (010) layers, 1.3 to 1.5 Å apart.", "This is the lowest state found from 44 collinear starts. The list's distances and energies, per Mn, are from rougher runs with fewer k-points, on the structure relaxed from parallel spins. With the two compared states relaxed and with the full k-points, this state lies 16.9 meV per Mn below parallel spins. The list leaves out further states, from −3.3 up.", "The electrons with a U may settle in several states, and this is the lowest that a search found in this cell."]}}